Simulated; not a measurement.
{"formula": "Mn2Sn(PO4)3", "space_group": "R-3c", "property": "band gap", "method": {"name": "HSE06, without phonons or spin–orbit coupling", "program": "dft", "known_error": "In our tests HSE06 and r²SCAN disagreed on which magnets are half-metals, as on Co₂MnSi and Co₂FeSi, and we have no test of one spin's gap against measurement."}, "notes": ["HSE06 exaggerates a metal's splitting of the spins, and can make a half-metal of one that really has no such gap, or no moments.", "The calculation keeps the crystal's symmetry, so it could miss a gap that needs orbitals or charges to order, or atoms to pair.", "The remaining notes are on the crystal's structure and ground state.", "r²SCAN+U can choose the wrong magnetic order, or give one to a crystal that really has none."], "caution": "The crystal's structure or ground state is in some doubt; see the notes after the results.", "values": {"band_gap_eV": 0.0, "gap_of_one_spin_eV": 4.46, "sizes_of_the_largest_moments_within_atomic_spheres_μB": {"Mn": 3.77}}, "structure": {"cell": {"a": 8.71, "c": 20.425}, "sites": [["Mn", "12c", 0, 0, 0.1511], ["Sn", "6b", 0, 0, 0], ["P", "18e", 0.3027, 0, 0.25], ["O", "36f", 0.0012, 0.1716, 0.9277], ["O", "36f", 0.0107, 0.2147, 0.3116]], "relaxed_in": "r²SCAN+U (U = 1.7 eV on Mn)", "starting_structure": "a calculated one from the Alexandria database"}, "ground_state": {"method": "r²SCAN+U", "program": "dft", "energy_above_hull_meV_per_atom": 112, "band_gap_eV": 0.0, "band_gap_with_spin_orbit_eV": 0.0, "magnetic_order": "ferromagnetic", "kind_of_order_is_decided_in_this_method": false}, "notes_on_the_results": {"notes": ["The bands touch, cross or nearly do, so any gap is under 0.05 eV.", "The band edges aren't followed once the gap has closed, so how far the bands overlap or have crossed is unknown.", "It is a half-metal in HSE06: the minority spin has a gap of 4.46 eV, with the Fermi level about 2.4 eV above the gap's lower edge.", "In r²SCAN+U it is a half-metal too.", "The remaining notes are on the crystal's structure and ground state.", "A distortion to a lower symmetry strains the crystal by up to 1.4% and shifts atoms by up to 0.07 Å, which is averaged out in the structure that is given.", "The ground state's Fermi level lies about 0.3 eV below a gap of about 1.3 eV, with 2 holes between them for every 36 atoms.", "The crystal comes out as a metal with its U, which suits insulators: a U favours moments, and an order of charges or orbitals that would open a gap can be missed."]}, "run_times": {"this_property": ["HSE06 single point with band energies, 2 runs (36 atoms, 36 k-points, bands at 11 k-points, spin-polarised): 1.8 to 1.9 min each on 32 vCPUs (AMD EPYC).", "PBEsol+U single point, 2 runs (36 atoms, 6 k-points, spin-polarised): 15 to 19 s each on 4 vCPUs (AMD EPYC).", "PBEsol+U search for the lowest filling of the orbitals (36 atoms, 6 k-points, spin-polarised, light settings): 82 s on 4 vCPUs (AMD EPYC).", "Together these used 2.1 vCPU-hours."]}}